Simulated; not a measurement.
{"formula": "C12H13ClO4", "space_group": "P-1", "property": "effective masses", "method": {"name": "r²SCAN+rVV10 without spin–orbit coupling or phonons, as the bare bands' conductivity masses, averaged over each edge's carriers at 300 K", "program": "The DFT code and BoltzTraP2 26.3.1"}, "notes": ["A carrier's mass is the harmonic mean over directions.", "The distance to the next band is the least at one k-point, among the states within 0.1 eV of the edge.", "A density-of-states mass gives the effective density of states at 300 K, and can lie under the conductivity mass where a band isn't parabolic.", "Values are capped at 50 mₑ. A heavier mass is only rough, and the interpolation's noise can make it far too light.", "Coordinates of k are in the reciprocal axes of the conventional cell.", "The remaining notes are on the crystal's structure and ground state.", "In a crystal of molecules, the gap in r²SCAN+rVV10 was typically 35 to 45% narrower than by G₀W₀ in our tests."], "caution": "Some of these results are doubtful; see the notes after them.", "values": {"electron_mass_mₑ": "over 50", "electron_masses_by_direction_mₑ": {"at 19° from [011]": "over 50", "at 18° from [11−1]": "over 50", "at 19° from the normal to the bc plane": "over 50"}, "electron_density_of_states_mass_mₑ": 18, "effective_density_of_conduction_states_at_300_K_per_cm3": 1.9e+21, "conduction_bottom_at": "zone-boundary point k = (0, 0.5, −0.5)", "distance_to_the_next_conduction_band_eV": 0.04, "hole_mass_mₑ": 22, "hole_masses_by_direction_mₑ": {"at 18° from [1−11]": 14, "at 8° from [1−1−1]": 23, "at 17° from [11−1]": 42}, "hole_density_of_states_mass_mₑ": 13, "effective_density_of_valence_states_at_300_K_per_cm3": 1.1e+21, "valence_top_at": "zone-boundary point k = (0.5, 0.5, 0.5)", "distance_to_the_next_valence_band_eV": 0.01}, "structure": {"cell": {"a": 7.96, "b": 8.007, "c": 9.611, "alpha": 88.26, "beta": 83.85, "gamma": 67.91}, "sites": [["C", "2i", 0.0157, 0.3464, 0.3403], ["C", "2i", 0.0181, 0.7983, 0.5823], ["C", "2i", 0.0649, 0.6641, 0.2482], ["C", "2i", 0.0958, 0.3612, 0.7761], ["C", "2i", 0.1142, 0.522, 0.7348], ["C", "2i", 0.1757, 0.3769, 0.3612], ["C", "2i", 0.2019, 0.5322, 0.3143], ["C", "2i", 0.2423, 0.2211, 0.8425], ["C", "2i", 0.2424, 0.8472, 0.216], ["C", "2i", 0.2418, 0.6837, 0.8617], ["C", "2i", 0.3441, 0.0605, 0.7875], ["C", "2i", 0.4532, 0.2781, 0.4671], ["H", "2i", 0.0861, 0.1282, 0.4872], ["H", "2i", 0.1628, 0.6659, 0.9569], ["H", "2i", 0.1743, 0.8153, 0.8162], ["H", "2i", 0.2255, 0.9751, 0.1653], ["H", "2i", 0.2581, 0.856, 0.3267], ["H", "2i", 0.3246, 0.5527, 0.3314], ["H", "2i", 0.3179, 0.0262, 0.6859], ["H", "2i", 0.3617, 0.74, 0.1644], ["H", "2i", 0.3776, 0.6691, 0.8853], ["H", "2i", 0.4098, 0.3951, 0.5371], ["H", "2i", 0.4491, 0.9616, 0.842], ["H", "2i", 0.4683, 0.8426, 0.4786], ["H", "2i", 0.4629, 0.704, 0.6247], ["O", "2i", 0.0786, 0.8179, 0.2005], ["O", "2i", 0.1517, 0.8391, 0.5848], ["O", "2i", 0.2697, 0.5409, 0.7636], ["O", "2i", 0.2989, 0.2464, 0.4291], ["Cl", "2i", 0.2779, 0.278, 0.0099]], "relaxed_in": "r²SCAN+rVV10", "starting_structure": "a measured one from the Crystallography Open Database"}, "ground_state": {"method": "r²SCAN+rVV10", "program": "dft", "energy_above_hull_meV_per_atom": 295, "magnetic_order": "none"}, "notes_on_the_results": {"notes": ["The conduction band comes within 0.02 eV of its bottom at the zone-boundary point k = (0.5, 0.5, 0.5) too.", "Electrons, whose edge lies at the zone-boundary point k = (0, 0.5, −0.5): 55 mₑ at 19° from [011], 98 at 18° from [11−1] and 240 at 19° from the normal to the bc plane, with a harmonic mean of 92. Their band comes within 0.02 eV of that edge at the zone-boundary point k = (0.5, 0.5, 0.5), where the gap counts as direct. Their density-of-states mass, with all bands and valleys, is 18.0 mₑ. At the edge's own wavevector, the next band lies 0.11 eV higher. Among the states within 0.1 eV of the edge, that vertical distance falls to about 0.04 eV.", "HSE06 puts the valence top at zone-boundary point k = (0, 0.5, −0.5), so the holes' masses may differ from these.", "The remaining notes are on the crystal's structure and ground state.", "Its volume ends 6% smaller than in the measured structure from which it began. The calculation leaves out thermal and zero-point expansion."], "on_the_method": {"known_error": "We have no test on crystals of molecules or on bands as narrow as its electrons' and holes', whose masses depend strongly on the functional, and whose real carriers often hop as small polarons."}}, "run_times": {"this_property": ["r²SCAN+rVV10 single point with band energies, 4 runs (60 atoms, 3×3×3 k-mesh): from 40 s (bands at 61 k-points) to 74 s (bands at 302 k-points) on 16 vCPUs (Intel Xeon), summing to 4.0 min.", "BoltzTraP2, band interpolation and Boltzmann transport (60 atoms, 5 bands, 327 irreducible k-points): 4 s on 4 vCPUs (AMD EPYC).", "Together these used 64 vCPU-minutes."]}}